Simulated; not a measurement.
{"formula": "LaFeO3", "space_group": "R-3c", "property": "surface energy and band edges", "of": {"face": "(1 0 -1 4)", "termination": "O, with LaFeO at 1.19 Å beneath it as cut"}, "method": {"name": "r²SCAN+U (U = 2.5 eV on Fe) on a slab, with HSE06 for the band edges that are marked so", "program": "dft", "known_error": "Magnets with a gap are untested, and on ten faces of other crystals ionisation energies were on average 0.8 eV too low in r²SCAN and 0.4 eV off in HSE06, and up to 1.7 and 1.1 too low. No slab in those tests had a U."}, "notes": ["The slab was started in the crystal's magnetic order, and no other was tried at the face.", "The band edges are the crystal's own, and leave out the face's states in the gap.", "The moments are sizes, for each element's outermost atoms, however deep those lie. Each is within a sphere whose radius is about 0.4 of its atom's shortest bond, so a change in that bond at the face changes the value by that alone.", "The cut breaks 18.2 La–O (2.79 Å) and 9.1 Fe–O (2.00 Å) bonds per nm², for the two new faces together.", "With a U, the d or f electrons at a face may have several states, and no other was sought.", "The slab is bare and stoichiometric. A learned potential (PET-OMat) chose its cut and starting positions, from which r²SCAN+U relaxed it, with its middle held. A reconstruction may have been missed.", "The remaining notes are on the crystal's structure and ground state.", "A real form can lie above another if it is made at high pressure or temperature. DFT can also misrank two forms, as r²SCAN puts rutile above anatase, and hcp Co above bcc.", "In our tests on oxides, the gap in r²SCAN with a U missed measured ones by 0.5 eV on average, and was about as often too wide as too narrow.", "r²SCAN+U can choose the wrong magnetic order, or give one to a crystal that really has none."], "structure": {"cell": {"a": 5.596, "c": 13.454}, "sites": [["La", "6a", 0, 0, 0.25], ["Fe", "6b", 0, 0, 0], ["O", "18e", 0.4301, 0, 0.25]], "relaxed_in": "r²SCAN+U (U = 2.5 eV on Fe)", "starting_structure": "a measured one from the Crystallography Open Database", "slab": {"atoms": 60, "thickness_A": 16.6, "surface_cell": {"a": 5.6, "b": 7.87, "gamma": 90.0}}}, "values": {"surface_energy_J_per_m2": 1.13, "ionisation_energy_eV": 5.92, "electron_affinity_eV": 3.16, "ionisation_energy_hse06_eV": 6.53, "electron_affinity_hse06_eV": 2.79, "gap_at_face_eV": 2.62, "filled_surface_states_above_valence_top_eV": 0.14, "tensile_surface_stress_averaged_over_directions_N_per_m": 1.4, "outer_atoms_move_out_from_slab_middle_A": {"O": -0.25}, "moment_within_spheres_of_topmost_atoms_μB": {"Fe": 3.77}, "their_moment_within_spheres_in_the_crystal_μB": {"Fe": 3.92}}, "ground_state": {"method": "r²SCAN+U", "program": "dft", "energy_above_hull_meV_per_atom": 6, "magnetic_order": "antiferromagnetic"}, "notes_on_the_results": {"notes": ["The remaining notes are on the crystal's structure and ground state.", "The crystal lies 6 meV per atom above another structure of this formula, a measured one (COD 1561805) in space group Pnma."]}, "run_times": {"this_property": ["The learned potential PET-OMat, first guess at the structure, which DFT may not use (10 atoms): 7 s on 4 vCPUs (Intel Xeon).", "The learned potential PET-OMat, screening and relaxations of candidate slabs, 3 runs (at most 96 atoms): from 63 s (1 face) to 3.7 min (13 faces) on 16 vCPUs (AMD EPYC), summing to 6.2 min.", "r²SCAN+U relaxation in a fixed cell, 6 runs (spin-polarised, cell with vacuum): from 34 s (40 atoms, 9 k-points, 6 steps) to 3.8 min (100 atoms, 6 k-points, 7 steps) on 16 vCPUs (AMD EPYC), summing to 8.2 min.", "r²SCAN+U single point, 10 runs (spin-polarised): from 14 s (40 atoms, 6 k-points, cell with vacuum) to 3.0 min (100 atoms, 12 k-points, cell with vacuum) on 16 vCPUs (AMD EPYC), summing to 8.3 min.", "r²SCAN+U single point, 2 runs (10 atoms, 108 k-points, spin-polarised): 19 to 20 s each on 4 vCPUs (AMD EPYC).", "r²SCAN+U single point with band energies, 3 runs (12 k-points, spin-polarised, cell with vacuum): from 1.9 min (60 atoms, bands at 29 k-points) to 6.1 min (100 atoms, bands at 22 k-points) on 16 vCPUs (AMD EPYC), summing to 9.9 min.", "r²SCAN+U single point with band energies (10 atoms, 4×4×4 k-mesh, bands at 1 k-point, spin-polarised): 8 s on 4 vCPUs (AMD EPYC).", "HSE06 single point (10 atoms, 4×4×4 k-mesh, spin-polarised): 12 s on 16 vCPUs (AMD EPYC).", "HSE06 single point, 3 runs (6 k-points, spin-polarised, cell with vacuum): from 2.5 min (40 atoms) to 5.5 min (60 atoms) on 16 vCPUs (AMD EPYC), summing to 11 min.", "Together these used 12 vCPU-hours.", "These runs were for 3 cuts of its faces together."]}}